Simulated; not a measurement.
{"formula": "Ag4SnP10", "space_group": "R3m", "property": "Bader charges", "method": {"name": "r²SCAN, with Bader's analysis of the density", "program": "our DFT code", "known_error": "In our tests on over 100 crystals, our DFT code's and VASP's mean charges of an element differed by 0.01 e in the median, and by about 0.3 e at most, in perchlorates, where our DFT code's match a calculation with all the electrons."}, "notes": ["Sites are numbered by element in the order of the structure's list, and are given only where an element's atoms differ by 0.05 e or more.", "A Bader charge is not an oxidation state: in a salt it's usually smaller, and in an alloy it also counts how the atoms share the space.", "Our own script averages the atoms' charges, and gives any maximum of the density on a bond between two like atoms of a non-metal or metalloid to those atoms.", "Electrons between the atoms, as in an electride, count as an atom's unless the density has a maximum there.", "The values leave out spin–orbit coupling."], "structure": {"cell": {"a": 7.491, "c": 18.731}, "sites": [["Ag", "3a", 0, 0, 0], ["Ag", "9b", 0.1359, 0.8641, 0.463], ["Sn", "3a", 0, 0, 0.5859], ["P", "3a", 0, 0, 0.1308], ["P", "9b", 0.1544, 0.8456, 0.329], ["P", "9b", 0.1745, 0.8255, 0.8341], ["P", "9b", 0.1746, 0.8254, 0.9504]], "relaxed_in": "r²SCAN", "starting_structure": "a calculated one, made by putting other elements into a structure from the Materials Project or the Crystallography Open Database and relaxing it with the learned potential PET-OMat"}, "values": {"mean_charges_e": {"Ag": 0.14, "Sn": 0.79, "P": -0.13}, "charges_of_unlike_sites_e": {"P1": -0.09, "P2": -0.22, "P3": -0.12, "P4": -0.09}, "mean_basin_volumes_Å3": {"Ag": 20.9, "Sn": 22.2, "P": 19.8}}, "ground_state": {"method": "r²SCAN", "program": "our DFT code", "energy_above_hull_meV_per_atom": 5, "magnetic_order": "none"}, "run_times": {"this_property": ["Our DFT code, r²SCAN single point with Bader charges (15 atoms, 7×7×7 k-mesh): 16 s on 16 vCPUs (AMD EPYC)."]}}